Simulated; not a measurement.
{"formula": "C4H12CaO10", "space_group": "P-1", "property": "relaxed structure and formation energy", "method": {"name": "r²SCAN+rVV10", "program": "dft", "known_error": "On molecular and organic crystals with hydrogen in our tests, none with a Hubbard U, it put 14 formation energies 0.1 eV per atom below their measured enthalpies, and made volumes 5% too small, on average. Its competing phases and elements may have used one too. Put on one zero, their energies agreed within 0.13 meV per atom in nine of ten, but about one magnetic run in fifty ended in another state."}, "notes": ["The hull is built from a list of measured and predicted phases of these elements, in the same method. Most of those were relaxed by a learned potential and then loosely by DFT, which in a few left the potential's cell as it was.", "The formation energy leaves out zero-point energy, which matters with so much hydrogen.", "An organic compound can lie far above the hull and still keep, since its bonds change only over high barriers.", "The groups are judged by their atoms' distances, and leave out bonds to metals.", "A label such as H1 counts that element's sites, in the structure's order.", "The formation energy is relative to fcc Ca, H₂ molecules, graphite and O₂ molecules.", "Our list of phases has no other structure of this formula, so none was compared.", "The gap in r²SCAN+rVV10 is typically 20 to 30% too narrow, by our tests."], "values": {"formation_energy_eV_per_atom": -1.181, "energy_above_hull_meV_per_atom": 71, "cohesive_energy_eV_per_atom": 4.5, "band_gap_eV": 4.84, "gap_is_direct": false, "least_direct_gap_eV": 4.94, "density_g_per_cm3": 1.87, "volume_Å3_per_atom": 8.54, "magnetic_order": "none", "covalent_groups_of_non_metals_per_formula_unit": {"C4H4O6": 1, "H2O": 4}, "dimensions_of_bonding": 1, "is_polar": false, "nearest_neighbours_Å": {"H–O": 0.98, "H–C": 1.1, "C–O": 1.25, "Ca–O": 2.39}, "neighbours": {"Ca": "8 O at 2.39 to 2.49 Å", "H1 and H8": "1 C at 1.10 Å", "H2, H3, H7, H9 and H10": "1 O at 0.98 to 0.99 Å, facing 1 O at 1.64 to 1.74 Å (O–H···O 163 to 177°)", "H4, H5, H6, H11 and H12": "1 O at 0.98 Å, facing 1 O at 1.78 to 1.91 Å (O–H···O 160 to 171°)", "C1 and C3": "1 H at 1.10 Å, 1 O at 1.40 to 1.41 Å and 2 C at 1.52 to 1.55 Å", "C2 and C4": "2 O at 1.25 to 1.27 Å (124 to 125° apart) and 1 C at 1.52 Å", "O1, O4, O6 and O8": "2 H at 0.98 to 0.99 Å (101 to 109° apart) and 1 Ca at 2.39 to 2.46 Å", "O2 and O9": "1 H at 0.99 Å, 1 C at 1.40 to 1.41 Å and 1 Ca at 2.46 to 2.49 Å", "O3 and O7": "1 C at 1.25 to 1.26 Å and 1 Ca at 2.40 to 2.41 Å", "O5 and O10": "1 C at 1.26 to 1.27 Å"}, "lowest_mixture_of_other_formulas": [{"formula": "CaCO3·6H2O", "space_group": "C2/c", "share_of_atoms": 0.852, "formation_energy_eV_per_atom": -1.38, "structure_is_from": "the Materials Project"}, {"formula": "C", "share_of_atoms": 0.093}, {"formula": "CO2", "space_group": "Pa-3", "share_of_atoms": 0.056, "formation_energy_eV_per_atom": -1.384, "structure_is_from": "the Materials Project"}], "energy_above_that_mixture_meV_per_atom": 71}, "measured": ["Measured at 298 K: a = 6.258 Å, b = 8.251 Å, c = 10.448 Å, α = 94.89°, β = 105.91° and γ = 107.66° (Journal of the American Chemical Society, 2009; COD 4105177). The relaxed volume is 5.1% smaller. In the measured cell, the relaxed fractional coordinates put every atom but H within 0.16 Å of its measured place, and every H within 0.26 Å. A measured place of H is often rough, above all where it was found with X-rays, which hardly see H and put it too near the atom that it is bonded to.", "Measured: volume 8.90 Å³/atom (293 K, diffraction).", "Measured: volume 9.00 Å³/atom (298 K, diffraction)."], "structure": {"cell": {"a": 6.097, "b": 8.205, "c": 10.229, "alpha": 94.67, "beta": 105.09, "gamma": 108.43}, "sites": [["Ca", "2i", 0.1491, 0.3026, 0.2263], ["H", "2i", 0.0217, 0.2542, 0.7937], ["H", "2i", 0.1827, 0.5112, 0.9313], ["H", "2i", 0.1804, 0.9419, 0.045], ["H", "2i", 0.2122, 0.8629, 0.6338], ["H", "2i", 0.2542, 0.7834, 0.0328], ["H", "2i", 0.2306, 0.0195, 0.4097], ["H", "2i", 0.2825, 1.008, 0.7668], ["H", "2i", 0.2636, 0.2613, 0.6283], ["H", "2i", 0.3315, 0.5265, 0.5684], ["H", "2i", 0.3881, 0.1937, 0.0352], ["H", "2i", 0.4726, 0.1715, 0.4435], ["H", "2i", 0.5122, 0.1589, 0.178], ["C", "2i", 0.0778, 0.369, 0.746], ["C", "2i", 0.1222, 0.6522, 0.3856], ["C", "2i", 0.3108, 0.3745, 0.7087], ["C", "2i", 0.488, 0.3566, 0.837], ["O", "2i", 0.1113, 0.8168, 0.004], ["O", "2i", 0.1185, 0.5232, 0.8348], ["O", "2i", 0.1834, 0.5222, 0.4091], ["O", "2i", 0.2168, 0.8818, 0.7303], ["O", "2i", 0.2129, 0.7997, 0.4636], ["O", "2i", 0.2978, 0.1417, 0.4013], ["O", "2i", 0.3272, 0.5137, 0.1003], ["O", "2i", 0.3541, 0.152, 0.1175], ["O", "2i", 0.416, 0.5319, 0.6668], ["O", "2i", 0.4336, 0.2099, 0.8752]], "relaxed_in": "r²SCAN+rVV10", "before_relaxation": {"source": "a measured one from the Crystallography Open Database", "space_group": "P-1", "cell": {"a": 6.258, "b": 8.251, "c": 10.448, "alpha": 94.89, "beta": 105.91, "gamma": 107.66}, "sites": [["Ca", "2i", 0.159, 0.3099, 0.2265], ["H", "2i", 0.03, 0.277, 0.785], ["H", "2i", 0.169, 0.513, 0.918], ["H", "2i", 0.176, 0.916, 0.037], ["H", "2i", 0.188, 0.866, 0.649], ["H", "2i", 0.211, 0.774, 0.029], ["H", "2i", 0.249, 0.051, 0.413], ["H", "2i", 0.263, 0.977, 0.763], ["H", "2i", 0.27, 0.276, 0.64], ["H", "2i", 0.349, 0.524, 0.581], ["H", "2i", 0.384, 0.195, 0.05], ["H", "2i", 0.451, 0.172, 0.443], ["H", "2i", 0.496, 0.173, 0.163], ["C", "2i", 0.0815, 0.3666, 0.743], ["C", "2i", 0.1167, 0.651, 0.387], ["C", "2i", 0.3058, 0.37, 0.7076], ["C", "2i", 0.4842, 0.3502, 0.8349], ["O", "2i", 0.1022, 0.8127, 0.0026], ["O", "2i", 0.1216, 0.5214, 0.8328], ["O", "2i", 0.1828, 0.5229, 0.4077], ["O", "2i", 0.1903, 0.8757, 0.7288], ["O", "2i", 0.2036, 0.7964, 0.4653], ["O", "2i", 0.3107, 0.1475, 0.3977], ["O", "2i", 0.3274, 0.5268, 0.1075], ["O", "2i", 0.3586, 0.1546, 0.1165], ["O", "2i", 0.411, 0.5269, 0.6671], ["O", "2i", 0.4258, 0.2073, 0.8731]]}}, "notes_on_the_results": {"notes": ["DFT reaches this structure both by itself and after a learned potential has taken the relaxation's first steps. No distortion of lower symmetry was looked for, except any that an order of spins or orbitals brings, so the crystal may be unstable against one.", "Its volume ends 5% smaller than in the measured structure from which it began. The calculation leaves out thermal and zero-point expansion.", "The strongest bonds, judged by their lengths, form chains, and the shortest contact between those is H–O at 1.64 Å. Between atoms other than H it is O–O at 2.63 Å.", "The relaxed crystal is itself among the listed phases, and the Materials Project or the COD lists a sample in its space group.", "No moments survive from a start with parallel spins.", "The band gap is indirect, from the zone-boundary point k = (0, 0.5, 0) to the zone-boundary point k = (0.5, 0, −0.5). The least direct gap lies at the zone-boundary point k = (0.5, 0, −0.5). Here k is in the reciprocal axes of the conventional cell."]}, "run_times": {"relaxation_and_ground_state": ["The learned potential PET-MAD, first guess at the structure, which DFT may not use (54 atoms): 47 s on 4 vCPUs (AMD EPYC).", "r²SCAN+rVV10 single point, 2 runs (54 atoms, 24 k-points, spin-polarised): 15 to 18 s each on 16 vCPUs (AMD EPYC).", "r²SCAN+rVV10 relaxation, 4 runs (54 atoms): from 19 s (18 k-points, 7 steps) to 29 s (24 k-points, 11 steps) on 16 vCPUs (AMD EPYC), summing to 98 s.", "r²SCAN+rVV10 single point with band energies, 3 runs (54 atoms, 24 k-points): from 14 s (bands at 15 k-points) to 43 s (bands at 114 k-points) on 16 vCPUs (AMD EPYC), summing to 80 s.", "Together these used 59 vCPU-minutes."]}}